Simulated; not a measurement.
{"formula": "RbLiTlSe2", "space_group": "C2/m", "property": "electric field gradients and quadrupole couplings", "method": {"name": "r²SCAN+rVV10", "program": "dft", "known_error": "In our tests on 74 crystals, 83 quadrupole couplings of various elements lay typically 10% from the measured ones, and within 25% four times in five, though small ones can be far off."}, "notes": ["The gradients are for atoms at rest. Vzz is the tensor's principal value of largest size. A coupling is the size of eQVzz/h, for the isotope's tabulated quadrupole moment Q (Stone, IAEA, INDC(NDS)-0833, 2021). A site's number counts its element's sites in the structure's order.", "Spin–orbit coupling is left out, which can move the gradients at and beside Tl. In our tests it moved some heavy elements' by next to nothing, and Bi's in Bi₂Se₃ by over half.", "We haven't compared a gradient at Tl with measurement, so the known error doesn't cover it."], "caution": "Some of these results are doubtful; see the notes after them.", "structure": {"cell": {"a": 13.413, "b": 5.18, "c": 9.191, "beta": 101.13}, "sites": [["Rb", "4i", 0.1617, 0, 0.1815], ["Li", "4i", 0.1664, 0, 0.558], ["Tl", "4i", 0.4431, 0, 0.2827], ["Se", "4i", 0.1063, 0, 0.8054], ["Se", "4i", 0.3583, 0, 0.5552]], "relaxed_in": "r²SCAN+rVV10", "starting_structure": "a calculated one from the Alexandria database"}, "values": {"sites": {"Rb": {"Vzz_1e21_V_per_m2": -2.74, "asymmetry": 0.62, "isotope": "87Rb", "quadrupole_coupling_size_MHz": 8.83, "highest_NQR_line_MHz": 4.69}, "Li": {"Vzz_1e21_V_per_m2": 0.09, "asymmetry": 0.58, "Vzz_axis": "at 67° to its shortest bond (to Se)", "isotope": "7Li", "quadrupole_coupling_size_MHz": 0.088, "highest_NQR_line_MHz": 0.046}, "Tl": {"Vzz_1e21_V_per_m2": 21.5, "asymmetry": 0.48}, "Se1": {"Vzz_1e21_V_per_m2": 37.1, "asymmetry": 0.06}, "Se2": {"Vzz_1e21_V_per_m2": -10.9, "asymmetry": 0.97}}}, "ground_state": {"method": "r²SCAN+rVV10", "program": "dft", "energy_above_hull_meV_per_atom": 81, "magnetic_order": "none"}, "notes_on_the_results": {"notes": ["At Rb, Tl, Se1 and Se2, a coarser mesh of k-points may change the gradient by up to a quarter, or by 0.04 × 10²¹ V/m² where it is small.", "Where the asymmetry is near 1, Vzz's sign and axis say little."]}, "run_times": {"this_property": ["r²SCAN+rVV10 single point with electric field gradients, 2 runs (10 atoms): 25 s (576 k-points) and 55 s (1,470 k-points) on 16 vCPUs (Intel Xeon)."]}}